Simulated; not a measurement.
{"formula": "Ca2CuRh3O8", "space_group": "Cm", "property": "lattice thermal conductivity", "of": {"temperature_K": 600}, "method": {"name": "the phonons' Boltzmann equation with three-phonon, four-phonon and isotope scattering but none by spins, and wave-like tunnelling between branches, on forces from r²SCAN", "program": "The DFT code, phono3py 4.13 and FourPhonon 1.3, with our own scripts for the force constants", "known_error": "In our test of r²SCAN near 300 K on 44 crystals that are bonded in three dimensions, it lay typically 13% above single crystals' measured values and 50% above polycrystals', and one in ten was off by a factor of 2. None of those was a metal or a magnet, or held hydrogen."}, "notes": ["The crystal is taken as perfectly ordered, and any mixing of its elements on one kind of site, as in a solid solution, would usually lower the conductivity, and greatly if their masses differ widely.", "The conductivity is a mean over directions, for the perfect lattice as it is at 0 K, whether or not that survives to this temperature.", "The force constants were fitted to the forces in 66 randomly displaced supercells, without the long-range forces of Born charges, for which the crystal's gap in r²SCAN is too narrow.", "The forces are those of the antiferromagnetic state that was calculated, at 0 K. Heat that the spins carry is left out, and so is their scattering of phonons. That scattering would lower the lattice's part, above all where the spins are disordered. In our test at 300 K, MnF₂, MnO and MnTe, and NiO and Fe₂O₃ with a U, came out at 0.7 to 1.4 times their measured conductivities, but Cr₂O₃ at 3.4 times.", "The strongest bonds set the cubic forces' share, which says little of a loosely held atom.", "The carriers' medians are weighted by the heat that each mode carries, and that of the free path needn't be the product of the other two. These medians follow whichever modes still carry the heat, so more scattering can raise them.", "Branches are counted from the lowest at each wavevector.", "The phonons' mesh has 630 wavevectors, and a listed mode's share of the heat is that of all its equivalent wavevectors together. The modes nearest Γ also stand for the longer waves that the mesh misses, so their shares, and those of the lowest frequencies, depend on the mesh.", "Tunnelling between branches is in the conductivity, and is left out of the shares of the heat and of the medians.", "An element's sites are numbered in the order in which the structure lists them.", "The heat capacity and the diffusivity too are the vibrations' alone.", "Wavevectors q are in the reciprocal axes of the conventional cell.", "The remaining notes are on the crystal's structure and ground state.", "r²SCAN binds monovalent Cu in oxides too weakly against divalent Cu and the metal, by about 0.1 eV for each Cu atom in our test against measurement. So it makes Cu₂O unstable against CuO and Cu, though the real one is stable.", "r²SCAN can choose the wrong magnetic order, or give one to a crystal that really has none."], "caution": "The crystal's structure or ground state is in some doubt; see the notes after the results.", "values": {"conductivity_W_per_m_K": 4.5, "conductivity_by_axis_W_per_m_K": {"a": 4.8, "b": 5.7, "c": 4.2}, "principal_conductivities_W_per_m_K": [3.0, 4.9, 5.7], "isotopically_pure_conductivity_W_per_m_K": 4.6, "conductivity_in_100_nm_grains_W_per_m_K": 3.3, "conductivity_by_axis_within_one_100_nm_grain_W_per_m_K": {"a": 3.6, "b": 4.2, "c": 2.9}, "frequency_below_which_heat_is_carried_in_100_nm_grains_cm-1": {"50%": 73, "90%": 217}, "percent_of_heat_by_the_lowest_three_branches_in_100_nm_grains": 69, "lattice_thermal_diffusivity_mm2_per_s": 1.5, "isochoric_heat_capacity_MJ_per_m3_K": 3.05, "heat_carriers": {"median_free_path_nm": 28, "median_speed_km_per_s": 2.9, "median_lifetime_ps": 7.4, "percent_of_heat_capacity_that_carries_half_the_heat": 0.68}, "frequency_below_which_heat_is_carried_cm-1": {"50%": 59, "90%": 186}, "percent_of_heat_by_frequency_cm-1": {"0 to 25": 12, "25 to 50": 28, "50 to 75": 23, "75 to 100": 13, "100 to 125": 5, "125 to 150": 3, "150 to 175": 4, "175 to 200": 3, "200 to 225": 2, "225 to 250": 2, "over 250": 5}, "percent_of_heat_by_branch": {"1": 22, "2": 29, "3": 27, "4": 3, "5": 2, "6": 2, "7 to 42": 15}, "modes_that_carry_the_most_heat": [{"branch": 3, "at": "q = (0, 1/9, 0)", "equivalent_wavevectors": 2, "frequency_cm-1": 41, "speed_km_per_s": 6.7, "lifetime_ps": 29, "percent_of_heat": 3.4}, {"branch": 3, "at": "q = (1/5, 1/9, 0)", "equivalent_wavevectors": 4, "frequency_cm-1": 56, "speed_km_per_s": 6.1, "lifetime_ps": 15, "percent_of_heat": 3.0}, {"branch": 3, "at": "q = (1/5, 1/9, −1/7)", "equivalent_wavevectors": 4, "frequency_cm-1": 60, "speed_km_per_s": 6.1, "lifetime_ps": 14, "percent_of_heat": 2.9}, {"branch": 2, "at": "q = (1/5, 0, 0)", "equivalent_wavevectors": 2, "frequency_cm-1": 22, "speed_km_per_s": 3.8, "lifetime_ps": 52, "percent_of_heat": 2.6}, {"branch": 3, "at": "q = (1/5, 0, −1/7)", "equivalent_wavevectors": 2, "frequency_cm-1": 45, "speed_km_per_s": 5.7, "lifetime_ps": 22, "percent_of_heat": 2.6}, {"branch": 3, "at": "q = (1/5, 0, 0)", "equivalent_wavevectors": 2, "frequency_cm-1": 40, "speed_km_per_s": 5.6, "lifetime_ps": 20, "percent_of_heat": 2.1}, {"branch": 3, "at": "q = (0, 0, 1/7)", "equivalent_wavevectors": 2, "frequency_cm-1": 47, "speed_km_per_s": 5.0, "lifetime_ps": 20, "percent_of_heat": 1.7}, {"branch": 2, "at": "q = (0, 1/9, 1/7)", "equivalent_wavevectors": 4, "frequency_cm-1": 34, "speed_km_per_s": 3.3, "lifetime_ps": 28, "percent_of_heat": 1.7}], "heat_capacity_weighted_anharmonic_linewidth_percent_of_frequency": 2.1, "cubic_forces_at_classical_thermal_displacements_percent_of_harmonic": 23, "four_phonon_percent_of_heat_carrying_phonons_scattering": 10, "tunnelling_percent_of_conductivity": 8}, "structure": {"cell": {"a": 10.469, "b": 6.286, "c": 6.589, "beta": 125.25}, "sites": [["Ca", "2a", 0, 0, 0], ["Ca", "2a", 0.3694, 0, 0.1086], ["Cu", "2a", 0.5632, 0, 0.7154], ["Rh", "2a", 0.0025, 0, 0.4966], ["Rh", "4b", 0.2531, 0.2513, 0.4999], ["O", "2a", 0.2424, 0, 0.6918], ["O", "2a", 0.2635, 0, 0.3161], ["O", "2a", 0.738, 0, 0.6872], ["O", "2a", 0.7651, 0, 0.3114], ["O", "4b", 0.0205, 0.2206, 0.2967], ["O", "4b", 0.4952, 0.2788, 0.7114]], "relaxed_in": "r²SCAN", "starting_structure": "a calculated one from the Alexandria database"}, "ground_state": {"method": "r²SCAN", "program": "dft", "energy_above_hull_meV_per_atom": 69, "magnetic_order": "antiferromagnetic"}, "notes_on_the_results": {"notes": ["The direction of the lowest principal value lies 16° from the normal to a and b.", "The conductivity would be 11% higher without four-phonon scattering, and unchanged in the relaxation-time approximation.", "Our own correction for the longest sound waves, which phono3py's mesh samples poorly, gives 13% of the conductivity.", "The grains' walls are taken to scatter every phonon. The conductivity in grains includes 0.35 W/(m K) of tunnelling, which was calculated again with the walls' scattering added to the modes' widths. The values by axis within one grain include tunnelling.", "Tunnelling isn't calculated again for the mean values without four-phonon scattering and with one isotope of each element, but is held at 0.35 W/(m K).", "By the fitted force constants, the lowest optical mode at Γ is 109 cm⁻¹, with 84% of its kinetic energy on Cu and 10% on Rh; and the lowest mode of the waves that double the cell, at q = (0, 0, 1/2), is 48 cm⁻¹, moving the atoms mostly along a, with 62% of its kinetic energy on Rh (42% on Rh2 and 20% on Rh1), 23% on O and 10% on Ca. A mode can be low because its atoms are heavy, so these shares needn't show which atom is held most loosely.", "A separate calculation of its harmonic spectrum, by frozen waves, found no imaginary mode at its own wavevectors.", "The remaining notes are on the crystal's structure and ground state.", "The crystal's relaxation began in space group R3m with 14 atoms in the primitive cell, and didn't keep that symmetry.", "Without a U, the gap in r²SCAN of a compound with moments on an open d shell can be several times too narrow.", "The ground state leaves out spin–orbit coupling, which is strong on Rh, and can change or remove the moments, and with them the order and any gap."]}, "run_times": {"this_property": ["Drawing of randomly displaced supercells: 2 s on 4 vCPUs (AMD EPYC).", "r²SCAN single point, 74 runs (spin-polarised): from 74 s (84 atoms, 16 k-points) to 13 min (140 atoms, 18 k-points) on 16 vCPUs (AMD EPYC), summing to 5.0 h.", "phono3py and FourPhonon, phonon Boltzmann transport with three-phonon scattering and randomly sampled four-phonon processes, after a fit of force constants to given forces (14 atoms, 630 three-phonon q-points): 12 min on 16 vCPUs (AMD EPYC).", "Together these used 83 vCPU-hours."]}}